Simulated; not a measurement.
{"formula": "LaNiRhGaP", "space_group": "P4/nmm", "property": "relaxed structure and formation energy", "method": {"name": "r²SCAN", "program": "dft", "known_error": "On compounds other than oxides and halides in our tests, it missed measured formation enthalpies by 0.06 eV per atom and volumes by 1.6% on average. Its competing phases and elements may have used any of our builds. Put on one zero, their energies agreed within 0.13 meV per atom in nine of ten, but about one magnetic run in fifty ended in another state."}, "notes": ["A learned potential took the relaxation's first steps, and DFT finished it. No distortion of lower symmetry was looked for, except any that an order of spins or orbitals brings, so the crystal may be unstable against one.", "The hull is built from a list of measured and predicted phases of these elements, in the same method. Most of those were relaxed by a learned potential and then loosely by DFT, which in a few left the potential's cell as it was.", "In our tests the cohesive energies of 22 transition metals missed by 0.4 eV per atom on average, and a compound carries its elements' errors in proportion.", "The states at the Fermi level are averaged over about 0.1 eV.", "Our list of phases has no other structure of this formula, so none was compared."], "values": {"formation_energy_eV_per_atom": -0.988, "energy_above_hull_meV_per_atom": 69, "cohesive_energy_eV_per_atom": 5.04, "band_gap_eV": 0.0, "states_at_fermi_level_per_eV_per_atom": 0.57, "unenhanced_sommerfeld_coefficient_mJ_per_K2_per_mol_of_atoms": 1.35, "density_g_per_cm3": 7.98, "volume_Å3_per_atom": 16.7, "magnetic_order": "none", "dimensions_of_bonding": 3, "is_polar": false, "nearest_neighbours_Å": {"Ni–P": 2.22, "Rh–P": 2.46, "Ni–Ga": 2.49, "La–Ni": 3.08}, "neighbours": {"La": "4 Ni at 3.08 Å, 4 P at 3.11 Å, 4 Ga at 3.21 Å and 4 Rh at 3.24 Å [1 more P at 3.89 Å]", "Ni": "1 P at 2.22 Å, 4 Ga at 2.49 Å and 4 La at 3.08 Å", "Rh": "4 P at 2.46 Å, 4 Rh at 2.89 Å and 4 La at 3.24 Å [RhP₄ tetrahedron]", "Ga": "4 Ni at 2.49 Å, 4 Ga at 2.89 Å and 4 La at 3.21 Å [distorted cuboctahedron]", "P": "1 Ni at 2.22 Å, 4 Rh at 2.46 Å and 4 La at 3.11 Å"}, "lowest_mixture_of_other_formulas": [{"formula": "LaNiP", "space_group": "P6_3/mmc", "share_of_atoms": 0.6, "formation_energy_eV_per_atom": -1.277}, {"formula": "RhGa", "space_group": "Pm-3m", "share_of_atoms": 0.4, "formation_energy_eV_per_atom": -0.727, "structure_is_from": "the Materials Project"}], "energy_above_that_mixture_meV_per_atom": 69}, "structure": {"origin_choice": 2, "cell": {"a": 4.086, "c": 10.003}, "sites": [["La", "2c", 0.25, 0.25, 0.2519], ["Ni", "2c", 0.25, 0.25, 0.6417], ["Rh", "2a", 0.75, 0.25, 0], ["Ga", "2b", 0.75, 0.25, 0.5], ["P", "2c", 0.25, 0.25, 0.8632]], "relaxed_in": "r²SCAN", "before_relaxation": {"source": "a calculated one from the Open Quantum Materials Database", "space_group": "P4/nmm", "origin_choice": 2, "cell": {"a": 4.109, "c": 10.027}, "sites": [["La", "2c", 0.25, 0.25, 0.2504], ["Ni", "2c", 0.25, 0.25, 0.6411], ["Rh", "2a", 0.75, 0.25, 0], ["Ga", "2b", 0.75, 0.25, 0.5], ["P", "2c", 0.25, 0.25, 0.862]]}}, "notes_on_the_results": {"notes": ["Through its 4 P, La shares edges with 4 La and 4 Rh, and corners with 4 La (La–P–La 137°) and 8 Rh. Through its 4 P, Rh shares edges with 4 La and 4 Rh, and corners with 8 La and 4 Rh (Rh–P–Rh 112°). That count leaves out Ni and Ga.", "The formation energy is relative to double hcp La, ferromagnetic fcc Ni, fcc Rh, α-Ga and black P (measured enthalpies usually start from red P or else from white P, which lies higher).", "No lower state came from starting with parallel or opposed spins."]}, "run_times": {"relaxation_and_ground_state": ["The learned potential PET-OMat, first guess at the structure, which DFT may not use (10 atoms): 8 s on 4 vCPUs (AMD EPYC).", "r²SCAN single point, 10 runs: from 6 s (10 atoms, 216 k-points, light settings) to 35 s (20 atoms, 98 k-points, spin-polarised, light settings) on 4 vCPUs (AMD EPYC), summing to 2.6 min.", "r²SCAN single point, 2 runs (20 atoms, spin-polarised, light settings): 17 s (100 k-points) and 19 s (108 k-points) on 16 vCPUs (AMD EPYC).", "r²SCAN relaxation (10 atoms, 256 k-points, 5 steps): 13 s on 16 vCPUs (AMD EPYC).", "r²SCAN single point with band energies (10 atoms, 256 k-points, bands at 148 k-points): 11 s on 16 vCPUs (AMD EPYC).", "Together these used 27 vCPU-minutes."]}}